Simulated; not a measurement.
{"title": "Co-reactant's ligand exchange, on β-Si₃N₄(0001) with 6.0 NH₂ and 6.0 NH per nm²: first WCl₅ binds at N–H and loses Cl as HCl; and in this step NH₃ replaces the grafted group's Cl with NH₂, releasing HCl", "sort": "co-reactant's ligand exchange", "process": "Steps of this sort occur in a co-reactant's half-cycle of atomic layer deposition. These molecules and this surface are one of many combinations that were calculated for comparison, and need not be a working process.", "equation": "N–WCl₄* + NH₃ → N–WCl₃(NH₂)* + HCl", "notation": "A star marks what is bound to the surface. The atoms before a grafted atom count the surface's hydrogens that its ligands have taken, and it may be bonded to more.", "surface": "β-Si₃N₄(0001) with 6.0 NH₂ and 6.0 NH per nm², carrying the product of N–H* + WCl₅ → N–WCl₄* + HCl. Its W atom is bonded to one N of the face's own. Beyond those equations, a proton has moved between the face's own groups, making an NH₂ bonded to two Si", "molecules": ["WCl₅, tungsten pentachloride", "NH₃, ammonia", "HCl, hydrogen chloride"], "series": [{"series": "on several surfaces: first WCl₅ binds at X–H and loses Cl as HCl; and in this step NH₃ replaces the grafted group's Cl with NH₂, releasing HCl", "what_changes": "the surface", "here": "β-Si₃N₄(0001) with 6.0 NH₂ and 6.0 NH per nm²"}, {"series": "on β-Si₃N₄(0001) with 6.0 NH₂ and 6.0 NH per nm²: first MCl₅ binds at N–H and loses Cl as HCl; and in this step NH₃ replaces the grafted group's Cl with NH₂, releasing HCl", "what_changes": "the central atom M", "here": "W"}, {"series": "on β-Si₃N₄(0001) with 6.0 NH₂ and 6.0 NH per nm²: first WCl₅ binds at N–H and loses Cl as HCl; and in this step HY replaces the grafted group's Cl with Y, releasing HCl", "what_changes": "the molecule HY", "here": "NH₃"}, {"series": "on β-Si₃N₄(0001) with 6.0 NH₂ and 6.0 NH per nm²: first WCl₅ binds at N–H and loses Cl as HCl; and in this step NH₃ replaces the grafted group's Cl with NH₂, releasing HCl, with or without a helper, whose own adsorption counts in energies from the gas", "what_changes": "the helping molecule", "here": "none"}], "method": {"slab": "The slab was cut from the bulk crystal, with five atomic planes. Its lowest layers are held at the bulk's places, and their cut bonds are capped with H. Its top was annealed with the learned potential PET-MAD-S 1.6, and r²SCAN+rVV10 then chose among several forms. The cell has r²SCAN+rVV10's own lattice constants. The crystal's own narrow channels run straight through the slab, to its held back. For this record DFT relaxed all but the 60 held atoms of the slab's 163 (WSi₄₅N₆₉H₄₄Cl₄), in a periodic cell of 13.16 by 13.16 Å at 120° (1.50 nm²) that is 25 Å high.", "dft": "Plane-wave PAW DFT in our DFT code, with a cutoff of 510 eV (around which the plane waves fade out), the Γ point alone, Gaussian smearing of 0.01 eV and a dipole correction. Each gas is one molecule in a box, at the same cutoff. Structures were converged on r²SCAN+rVV10's own forces, to 0.03 eV/Å unless a doubt says otherwise, by our optimiser, in which a learned potential only chooses the next point. Each energy is then a single point with a search for lower electronic states, magnetic ones included. The values in HSE06-D3(BJ), rev-vdW-DF2, RPBE and ωB97M-V are such single points on r²SCAN+rVV10's structures, and not those methods' own minima or saddles. RPBE has no dispersion term, so can put a state that dispersion binds, as it does a large adsorbed molecule, far too high.", "search": "Paths were searched with the potential PET-MAD (PET-MAD-S 1.6, learned from r²SCAN without spin), with D3(BJ) added. From 16 choices of reacting atoms it relaxed 228 poses with the bonds half made, tried to climb from 39 of them to saddles, and drove the bonds from 20 other starts, and found 53 paths, repeats included. The choices were of these sorts: at the grafted W, with the molecule's hydrogen going straight to the Cl; at the grafted W, with the proton brought to an NH bonded to two Si; at the grafted W, with the proton brought to an NH₂ bonded to one Si. A second learned potential made 157 further searches for saddles and relaxed 200 poses of the adsorbed gas. The path that is given began as the second potential's proposal. 9 of the lowest paths were then tried in DFT. The record gives one that runs downhill from the gas if there is one, and otherwise the lowest, preferring those without side reactions. Each saddle has a negative curvature in DFT, and was followed down on both sides. A lower path, or another reaction altogether, may exist. Any barrier between the gas and the path's start wasn't searched for in DFT.", "zero_point_terms": "They are harmonic, from the vibrations of 14 atoms at and around the reacting bonds, with all the others held. Each is for r²SCAN+rVV10's own states, and needn't suit a method whose value is between others.", "warnings": "The optimiser's points go through the program's interface for dynamics, which can warn of a trajectory's energy whenever the search jumps to an unrelated structure. A real change of electronic state at a given structure shows against its single point, and is then listed as a doubt."}, "known_errors": ["This sort of step missed our check against measurements. Against 4 measured apparent activation energies, of silanes with silica's OH and of water with Al–CH₃, with zero-point terms added, r²SCAN+rVV10 was off by 0.27 eV on average (31% of their mean size), and too low in 2. On the same structures the error was 0.26 eV (30%) in HSE06-D3(BJ), 0.28 eV (33%) in rev-vdW-DF2, 0.48 eV (56%) in RPBE. Of 5 differences over 0.3 eV between those cases, r²SCAN+rVV10 had the right sign in 3, and was off by 0.45 eV (55%) on average. One reference was measured in supercritical CO₂, and one is our slope through two measured rates. No barrier of a metal precursor, or on a nitride, was checked. As a rough test of energies, one molecule's ligand exchanges in r²SCAN+rVV10 released this share of a whole cycle's measured heat, which includes the film's condensation: 72% for Al₂O₃.", "In 97 random steps of this kind, searched with one potential, a second search with twice the tries found a path more than 0.1 eV lower, or one with no barrier, in 16, where barriers averaged 0.9 eV. Three slower ones hadn't ended, and neither search can find a mechanism that wasn't among its routes.", "On our structures, mostly of non-metals, VASP's single points repeated 133 of r²SCAN+rVV10's barriers to 0.008 eV on average (1% of their mean size), and 159 reaction energies to 0.012 eV (1%). A finer k-mesh moved such values by under 0.01 eV on average (under 1%), and by 0.17 eV at most.", "Energies are electronic ones, extrapolated to no smearing, with no zero-point, thermal or entropy terms and no spin–orbit coupling. They hold for this slab and coverage, and the slab's size wasn't varied for this case."], "reacting_bonds": {"site_and_mechanism": "at the grafted W, with the proton brought to an NH₂ bonded to one Si", "bonds_to_form": ["W159–N164"], "bonds_to_break": ["N164–H165", "W159–Cl161"], "pairs_that_the_search_drew_together": ["H165–Cl161", "H165–N150"]}, "outcome": "Two saddles were found on the path. The path's largest rise is from the path's start to the products apart.", "values": [{"quantity": "barrier", "definition": "The energy of saddle 1 less that of the path's start. It's the path's largest rise from a minimum to a later saddle. In RPBE and ωB97M-V, another of the path's saddles or minima gives a larger value, which is the one given.", "eV": {"r²SCAN+rVV10": 1.17, "HSE06-D3(BJ)": 1.15, "rev-vdW-DF2": 1.09, "RPBE": 1.02, "ωB97M-V": 1.34}, "agreement": "The slab's 4 methods with dispersion span 0.25 eV, or 21% of r²SCAN+rVV10's value.", "zero_point_term_to_add_eV": {"r²SCAN+rVV10": -0.02}}, {"quantity": "saddle's energy from the gas", "definition": "The energy of saddle 1 less that of the reactants apart. It's negative where the saddle lies below the gas's level. In RPBE and ωB97M-V, another of the path's saddles or minima gives a larger value, which is the one given.", "eV": {"r²SCAN+rVV10": 0.19, "HSE06-D3(BJ)": 0.23, "rev-vdW-DF2": 0.21, "RPBE": 0.6, "ωB97M-V": 0.34}, "agreement": "The slab's 4 methods with dispersion agree on the sign, and span 0.15 eV, or 79% of r²SCAN+rVV10's value. RPBE, without dispersion, has the same sign as r²SCAN+rVV10.", "zero_point_term_to_add_eV": {"r²SCAN+rVV10": 0.1}}, {"quantity": "reverse barrier, out of an earlier well", "definition": "The energy of saddle 1 less that of intermediate 2. It's the largest such rise on the way back from the path's end. Intermediate 2 comes before the step's own change is complete, and from the path's end back to it the largest rise is only 0.04 eV in r²SCAN+rVV10.", "eV": {"r²SCAN+rVV10": 0.59, "HSE06-D3(BJ)": 0.64, "rev-vdW-DF2": 0.59, "RPBE": 0.58, "ωB97M-V": 0.62}, "agreement": "The slab's 4 methods with dispersion span 0.05 eV, or 8% of r²SCAN+rVV10's value.", "zero_point_term_to_add_eV": {"r²SCAN+rVV10": -0.02}}, {"quantity": "largest rise", "definition": "Each method's own largest rise from one state to a later one, between the reactants and the products, among the states that it calculated. In r²SCAN+rVV10 it's from the path's start to the products apart.", "eV": {"r²SCAN+rVV10": 1.72, "HSE06-D3(BJ)": 1.68, "rev-vdW-DF2": 1.57, "RPBE": 1.09, "ωB97M-V": 1.74}, "agreement": "The slab's 4 methods with dispersion span 0.17 eV, or 10% of r²SCAN+rVV10's value.", "zero_point_term_to_add_eV": {"r²SCAN+rVV10": -0.2}}, {"quantity": "adsorption energy", "definition": "The energy of the path's start less that of the reactants apart. It's negative where the gas binds, before it reacts. Only places near the reacting sites were searched.", "eV": {"r²SCAN+rVV10": -0.99, "HSE06-D3(BJ)": -0.92, "rev-vdW-DF2": -0.88, "RPBE": -0.42, "ωB97M-V": -1.0}, "agreement": "The slab's 4 methods with dispersion agree on the sign, and span 0.12 eV, or 12% of r²SCAN+rVV10's value. RPBE, without dispersion, has the same sign as r²SCAN+rVV10.", "zero_point_term_to_add_eV": {"r²SCAN+rVV10": 0.12}}, {"quantity": "reaction energy", "definition": "The energy of the products apart less that of the reactants apart. It's negative where the step releases energy. The surface after was relaxed from this path's end, and may not be in its lowest form.", "eV": {"r²SCAN+rVV10": 0.74, "HSE06-D3(BJ)": 0.76, "rev-vdW-DF2": 0.7, "ωB97M-V": 0.74}, "zero_point_term_to_add_eV": {"r²SCAN+rVV10": -0.08}}, {"quantity": "reaction energy to the lowest product found", "definition": "The same equation's energy, to the lowest product of a separate search over sites and conformers, which a learned potential proposed and DFT relaxed. No path to that product was calculated. This case's series take this value. Its route or site, before it relaxed: at the grafted W, with the molecule's hydrogen going straight to the Cl. In it W159 is bonded to N134, N164, Cl160, Cl161 and Cl162; N164 is bonded to H167, H166 and W159.", "eV": {"r²SCAN+rVV10": 0.59, "HSE06-D3(BJ)": 0.62, "rev-vdW-DF2": 0.55, "RPBE": 0.54, "ωB97M-V": 0.57}, "agreement": "The slab's 4 methods with dispersion agree on the sign, and span 0.07 eV, or 12% of r²SCAN+rVV10's value. RPBE, without dispersion, has the same sign as r²SCAN+rVV10."}, {"quantity": "reaction energy before anything leaves", "definition": "The energy of the path's end less that of the reactants apart. At the path's end the acid is a salt, with its proton on N150, 3.0 Å from the halide.", "eV": {"r²SCAN+rVV10": 0.07, "HSE06-D3(BJ)": 0.07, "rev-vdW-DF2": 0.06, "RPBE": 0.55, "ωB97M-V": 0.25}, "agreement": "The slab's 4 methods with dispersion agree on the sign, and span 0.19 eV. RPBE, without dispersion, has the same sign as r²SCAN+rVV10.", "zero_point_term_to_add_eV": {"r²SCAN+rVV10": 0.07}}, {"quantity": "desorption energy of what leaves", "definition": "The energy of the products apart less that of the path's end. It includes the surface's relaxation afterwards, and no barrier to it was searched for. At the path's end the acid is a salt, with its proton on N150, 3.0 Å from the halide.", "eV": {"HSE06-D3(BJ)": 0.69, "rev-vdW-DF2": 0.63, "RPBE": 0.12, "ωB97M-V": 0.49}, "zero_point_term_to_add_eV": {"r²SCAN+rVV10": -0.14}}], "rate_constants": {"about": "log₁₀ of rates in s⁻¹ over one saddle at one site, by harmonic transition-state theory. Each takes its method's energies, and r²SCAN+rVV10's quantum vibrations of the atoms that the zero-point terms cover, with those under 50 cm⁻¹ raised to that. The spread is that of the methods with dispersion. It isn't the whole error, since tunnelling, other paths, anharmonic motion and the other atoms' entropy are left out. None is given where a barrier is too low for the theory, or from a molecule that the method binds by under 3kT. They haven't been checked against measurements, and aren't rates of growth or etching.", "tables": [{"of": "From the gas over saddle 1. It's for a free site and an ideal gas at 1 Torr, and holds while adsorbed molecules mostly desorb again. None is given where they would mostly fill the site. In ωB97M-V another saddle or minimum gives a larger rise, so there the step is probably slower. The products lie above this saddle, so the whole step can be far slower.", "rates": [{"celsius": 100, "log10_per_second": {"r²SCAN+rVV10": null, "HSE06-D3(BJ)": null, "rev-vdW-DF2": -2.3, "RPBE": -7.1, "ωB97M-V": null}}, {"celsius": 200, "log10_per_second": {"r²SCAN+rVV10": -1.2, "HSE06-D3(BJ)": -1.7, "rev-vdW-DF2": -1.5, "RPBE": -5.2, "ωB97M-V": -2.1}, "spread_in_decades": 0.9}, {"celsius": 300, "log10_per_second": {"r²SCAN+rVV10": -0.7, "HSE06-D3(BJ)": -1.1, "rev-vdW-DF2": -0.9, "RPBE": -4.0, "ωB97M-V": -1.4}, "spread_in_decades": 0.7}, {"celsius": 400, "log10_per_second": {"r²SCAN+rVV10": -0.3, "HSE06-D3(BJ)": -0.7, "rev-vdW-DF2": -0.5, "RPBE": -3.2, "ωB97M-V": -1.0}, "spread_in_decades": 0.7}]}, {"of": "From the path's start over saddle 1. The molecule can desorb instead, so this doesn't rank gases by how readily they react. In ωB97M-V another saddle or minimum gives a larger rise, so there the step is probably slower. The products lie above this saddle, so the whole step can be far slower.", "rates": [{"celsius": 100, "log10_per_second": {"r²SCAN+rVV10": -3.3, "HSE06-D3(BJ)": -3.1, "rev-vdW-DF2": -2.3, "RPBE": -0.9, "ωB97M-V": -4.7}, "spread_in_decades": 2.4}, {"celsius": 200, "log10_per_second": {"r²SCAN+rVV10": -0.1, "HSE06-D3(BJ)": 0.1, "rev-vdW-DF2": 0.8, "RPBE": 1.8, "ωB97M-V": -1.2}, "spread_in_decades": 2.0}, {"celsius": 300, "log10_per_second": {"r²SCAN+rVV10": 2.0, "HSE06-D3(BJ)": 2.2, "rev-vdW-DF2": 2.7, "RPBE": 3.6, "ωB97M-V": 1.1}, "spread_in_decades": 1.6}, {"celsius": 400, "log10_per_second": {"r²SCAN+rVV10": 3.5, "HSE06-D3(BJ)": 3.6, "rev-vdW-DF2": 4.1, "RPBE": 4.8, "ωB97M-V": 2.7}, "spread_in_decades": 1.4}]}, {"of": "Backwards from intermediate 2 over saddle 1.", "rates": [{"celsius": 100, "log10_per_second": {"r²SCAN+rVV10": 4.5, "HSE06-D3(BJ)": 3.8, "rev-vdW-DF2": 4.4, "RPBE": 4.7, "ωB97M-V": 4.2}, "spread_in_decades": 0.7}, {"celsius": 200, "log10_per_second": {"r²SCAN+rVV10": 6.2, "HSE06-D3(BJ)": 5.6, "rev-vdW-DF2": 6.1, "RPBE": 6.3, "ωB97M-V": 5.9}, "spread_in_decades": 0.6}, {"celsius": 300, "log10_per_second": {"r²SCAN+rVV10": 7.2, "HSE06-D3(BJ)": 6.8, "rev-vdW-DF2": 7.2, "RPBE": 7.3, "ωB97M-V": 7.0}, "spread_in_decades": 0.4}, {"celsius": 400, "log10_per_second": {"r²SCAN+rVV10": 8.0, "HSE06-D3(BJ)": 7.6, "rev-vdW-DF2": 7.9, "RPBE": 8.1, "ωB97M-V": 7.8}, "spread_in_decades": 0.4}]}]}, "notes": ["Where two minima follow each other on the path, the saddle between them wasn't located. They can differ in conformation or in bonding."], "states": {"about": "All of these are r²SCAN+rVV10's, unless a key names another method. An atom's number is its place in the cell, and a bonded neighbour is any atom within about 1.3 times the sum of the covalent radii, which at a saddle can be a mere contact. Energies count from the surface before the step, with any arriving gas far away. An imaginary wavenumber is from DFT's curvature along a direction that the optimiser's model gave, so its size is a lower limit. Stiff vibrations are the harmonic ones above 1300 cm⁻¹, of the atoms around the reacting bonds alone. Atoms' moments are Hirshfeld's. A slab's gap and edges are those of the whole thin slab at its k-points, surface states and underside included, so they aren't the material's own. Where a molecule has no bound empty level, its LUMO is a state of its box. The dipole is the whole cell's, and is positive where its positive end is on top.", "in_order": [{"state": "the surface before the step", "is": "a minimum", "lengths_Å": {"W159–Cl161": 2.37}, "stiff_vibrations_per_cm": [1547, 3499, 3587], "bonded_neighbours_Å": {"N150": "H156 1.01, H153 1.01, Si91 1.70", "W159": "N134 1.74, Cl160 2.34, Cl162 2.34, Cl163 2.35, Cl161 2.37", "Cl161": "W159 2.37"}, "bader_charges_e": {"N150": -1.62, "W159": 2.26, "Cl161": -0.62}, "moments_muB": {"cell": 1.0, "W159": 0.79}, "gap_eV": {"r²SCAN+rVV10": 1.77, "HSE06-D3(BJ)": 2.79}, "band_edges_from_the_vacuum_eV": {"r²SCAN+rVV10": {"highest_filled": -5.1, "lowest_empty": -3.33}, "HSE06-D3(BJ)": {"highest_filled": -5.8, "lowest_empty": -3.01}}, "dipole_e_Å": -0.86}, {"state": "the arriving gas", "is": "a molecule of NH₃", "lengths_Å": {"N164–H165": 1.01}, "stiff_vibrations_per_cm": [1669, 1671, 3472, 3592, 3593], "bonded_neighbours_Å": {"N164": "H166 1.01, H165 1.01, H167 1.01", "H165": "N164 1.01"}, "bader_charges_e": {"N164": -1.05, "H165": 0.35}, "homo_lumo_gap_eV": {"r²SCAN+rVV10": 6.23, "HSE06-D3(BJ)": 6.76}}, {"state": "the path's start", "is": "a minimum", "energy_eV": -0.99, "lengths_Å": {"W159–N164": 2.39, "N164–H165": 1.01, "W159–Cl161": 2.39, "H165–Cl161": 2.77, "H165–N150": 5.78}, "stiff_vibrations_per_cm": [1546, 1635, 1649, 3460, 3494, 3580, 3586, 3591], "bonded_neighbours_Å": {"N150": "H156 1.01, H153 1.01, Si91 1.70", "W159": "N134 1.77, N164 2.39, Cl160 2.37, Cl162 2.37, Cl163 2.39, Cl161 2.39", "Cl161": "W159 2.39", "N164": "H166 1.01, H167 1.01, H165 1.01, W159 2.39", "H165": "N164 1.01"}, "bader_charges_e": {"N150": -1.62, "W159": 2.32, "Cl161": -0.64, "N164": -1.12, "H165": 0.4, "sum over the atoms from the gas": 0.09}, "moments_muB": {"cell": 1.0, "W159": 0.81}, "gap_eV": {"r²SCAN+rVV10": 1.8, "HSE06-D3(BJ)": 2.83}, "dipole_e_Å": -0.12}, {"state": "saddle 1", "is": "a saddle", "energy_eV": 0.19, "lengths_Å": {"W159–N164": 2.24, "N164–H165": 1.05, "W159–Cl161": 3.63, "H165–Cl161": 1.95, "H165–N150": 4.58}, "angles_deg": {"H165–N164–W159": 105, "Cl161–W159–N164": 54}, "imaginary_wavenumber_per_cm": 109, "stiff_vibrations_per_cm": [1551, 1591, 1624, 2917, 3346, 3486, 3573, 3575], "bonded_neighbours_Å": {"N150": "H156 1.01, H153 1.02, Si91 1.69", "W159": "N134 1.76, N164 2.24, Cl163 2.28, Cl160 2.35, Cl162 2.35", "Cl161": "none", "N164": "H167 1.01, H166 1.01, H165 1.05, W159 2.24", "H165": "N164 1.05"}, "bader_charges_e": {"N150": -1.66, "W159": 2.29, "Cl161": -0.77, "N164": -1.2, "H165": 0.49}, "moments_muB": {"cell": 1.0, "W159": 0.81}, "gap_eV": {"r²SCAN+rVV10": 1.8, "HSE06-D3(BJ)": 2.83}, "dipole_e_Å": -0.19}, {"state": "intermediate 1", "is": "a minimum", "energy_eV": -0.39, "lengths_Å": {"W159–N164": 2.17, "N164–H165": 1.05, "W159–Cl161": 4.99, "H165–Cl161": 2.12, "H165–N150": 3.02}}, {"state": "intermediate 2", "is": "a minimum", "energy_eV": -0.4, "lengths_Å": {"W159–N164": 2.16, "N164–H165": 1.03, "W159–Cl161": 5.07, "H165–Cl161": 3.02, "H165–N150": 2.04}, "bonded_neighbours_Å": {"N150": "H156 1.01, H153 1.03, Si91 1.70", "W159": "N134 1.74, N164 2.16, Cl162 2.33, Cl163 2.33, Cl160 2.34", "Cl161": "none", "N164": "H167 1.02, H166 1.03, H165 1.03, W159 2.16", "H165": "N164 1.03"}, "bader_charges_e": {"N150": -1.67, "W159": 2.27, "Cl161": -0.8, "N164": -1.19, "H165": 0.45}, "moments_muB": {"cell": 1.0, "W159": 0.79}, "gap_eV": {"r²SCAN+rVV10": 1.78, "HSE06-D3(BJ)": 2.81}, "dipole_e_Å": -0.88}, {"state": "saddle 2", "is": "a saddle", "energy_eV": 0.1, "lengths_Å": {"W159–N164": 2.04, "N164–H165": 1.48, "W159–Cl161": 5.02, "H165–Cl161": 2.98, "H165–N150": 1.19}, "angles_deg": {"H165–N164–W159": 117, "Cl161–W159–N164": 23}, "imaginary_wavenumber_per_cm": 543, "stiff_vibrations_per_cm": [1458, 1564, 1612, 1670, 2816, 3349, 3428, 3496], "bonded_neighbours_Å": {"N150": "H156 1.02, H153 1.06, H165 1.19, Si91 1.78", "W159": "N134 1.75, N164 2.04, Cl162 2.34, Cl160 2.35, Cl163 2.35", "Cl161": "none", "N164": "H167 1.02, H166 1.02, W159 2.04", "H165": "N150 1.19"}, "bader_charges_e": {"N150": -1.56, "W159": 2.31, "Cl161": -0.79, "N164": -1.26, "H165": 0.5}, "moments_muB": {"cell": 1.0, "W159": 0.79}, "gap_eV": {"r²SCAN+rVV10": 1.8, "HSE06-D3(BJ)": 2.84}, "dipole_e_Å": -1.22}, {"state": "the path's end", "is": "a minimum", "energy_eV": 0.07, "lengths_Å": {"W159–N164": 1.98, "N164–H165": 1.9, "W159–Cl161": 5.06, "H165–Cl161": 3.03, "H165–N150": 1.06}, "bonded_neighbours_Å": {"N150": "H156 1.02, H165 1.06, H153 1.09, Si91 1.80", "W159": "N134 1.77, N164 1.98, Cl163 2.35, Cl162 2.35, Cl160 2.36", "Cl161": "none", "N164": "H167 1.01, H166 1.02, W159 1.98", "H165": "N150 1.06"}, "bader_charges_e": {"N150": -1.52, "W159": 2.33, "Cl161": -0.77, "N164": -1.26, "H165": 0.48}, "moments_muB": {"cell": 1.0, "W159": 0.79}, "gap_eV": {"r²SCAN+rVV10": 1.81, "HSE06-D3(BJ)": 2.84}, "dipole_e_Å": -1.26}, {"state": "the surface after the step", "is": "a minimum", "lengths_Å": {"W159–N164": 1.98}, "stiff_vibrations_per_cm": [1535, 1553, 3481, 3488, 3567, 3589], "bonded_neighbours_Å": {"N150": "H156 1.01, H153 1.01, Si91 1.70", "W159": "N134 1.77, N164 1.98, Cl160 2.35, Cl162 2.36, Cl163 2.37", "N164": "H166 1.01, H167 1.01, W159 1.98"}, "bader_charges_e": {"N150": -1.61, "W159": 2.32, "N164": -1.24}, "moments_muB": {"cell": 1.0, "W159": 0.8}, "gap_eV": {"r²SCAN+rVV10": 1.84, "HSE06-D3(BJ)": 2.88}, "band_edges_from_the_vacuum_eV": {"r²SCAN+rVV10": {"highest_filled": -4.75, "lowest_empty": -2.9}, "HSE06-D3(BJ)": {"highest_filled": -5.44, "lowest_empty": -2.56}}, "dipole_e_Å": -0.58}, {"state": "the leaving gas", "is": "a molecule of HCl", "lengths_Å": {"H165–Cl161": 1.28}, "stiff_vibrations_per_cm": [2970], "bonded_neighbours_Å": {"Cl161": "H165 1.28", "H165": "Cl161 1.28"}, "bader_charges_e": {"Cl161": -0.29, "H165": 0.29}, "homo_lumo_gap_eV": {"r²SCAN+rVV10": 7.77, "HSE06-D3(BJ)": 8.29}}]}, "structures": {"about": "Positions in Å of the reacting groups and the atoms that hold them, with the vacuum along +z. The slab is periodic in its plane, so two bonded atoms may be printed a cell apart. The minima and saddles are r²SCAN+rVV10's.", "the path's start": "Si91 1.08 5.09 13.03; N134 1.94 8.99 14.50; N150 0.11 5.13 14.43; H153 0.63 5.11 15.30; H156 -0.60 5.85 14.47; W159 2.10 8.85 16.25; Cl160 -0.19 8.70 16.88; Cl161 2.26 6.49 16.60; Cl162 4.45 8.93 16.52; Cl163 2.05 11.18 16.77; N164 2.27 8.85 18.63; H165 2.35 7.90 18.98; H166 3.09 9.37 18.92; H167 1.45 9.28 19.03", "saddle 1": "Si91 1.07 5.09 13.03; N134 1.91 9.03 14.56; N150 0.07 5.10 14.40; H153 0.60 5.06 15.28; H156 -0.65 5.81 14.44; W159 2.05 9.23 16.31; Cl160 -0.22 9.25 16.93; Cl161 2.21 5.62 16.64; Cl162 4.38 9.09 16.58; Cl163 2.16 11.47 16.77; N164 2.16 8.09 18.22; H165 2.20 7.08 17.94; H166 3.00 8.30 18.75; H167 1.34 8.22 18.81", "saddle 2": "Si91 1.13 5.09 12.99; N134 1.95 8.92 14.37; N150 0.29 5.32 14.54; H153 0.52 4.52 15.19; H156 -0.71 5.49 14.43; W159 2.02 8.74 16.11; Cl160 -0.05 9.59 16.84; Cl161 1.82 3.75 16.59; Cl162 4.06 7.66 16.48; Cl163 2.98 10.69 17.01; N164 1.16 6.92 16.44; H165 0.69 6.16 15.27; H166 1.74 6.16 16.81; H167 0.31 6.95 17.00", "the path's end": "Si91 1.14 5.09 12.97; N134 1.94 8.88 14.36; N150 0.27 5.30 14.53; H153 0.60 4.54 15.24; H156 -0.74 5.38 14.42; W159 2.03 8.79 16.12; Cl160 -0.03 9.76 16.75; Cl161 1.68 3.76 16.58; Cl162 4.08 7.67 16.43; Cl163 3.04 10.71 17.02; N164 1.17 7.07 16.63; H165 0.56 6.15 15.09; H166 1.71 6.26 16.93; H167 0.28 7.09 17.12"}, "run_times": ["search for the lowest product with the learned potential PET-MAD and D3(BJ), 2 runs (165 to 167 atoms): 467 to 806 s each on 16 vCPUs (AMD EPYC, Intel Xeon).", "first guesses at the step's saddles with the learned potential PET-MAD and D3(BJ), 2 runs (165 to 167 atoms): 418 to 693 s each on 16 vCPUs (AMD EPYC, Intel Xeon).", "relaxations with a learned potential, and not DFT, 3 runs (163 to 167 atoms): 36 to 48 s each on one shared H100.", "checks of the proposed structures with the learned potential PET-MAD and D3(BJ), 3 runs (165 to 167 atoms): 45 to 363 s each on 8 vCPUs (AMD EPYC, Intel Xeon).", "r²SCAN+rVV10 relaxation in our DFT code, with the learned potential PET-MAD choosing the steps, 11 runs (159 to 167 atoms): 32 to 205 s each on 16 vCPUs (AMD EPYC).", "r²SCAN+rVV10 single point in our DFT code, with a search for lower electronic states, 17 runs (159 to 167 atoms): 38 to 190 s each on 16 vCPUs (AMD EPYC).", "r²SCAN+rVV10 relaxation of a molecule in our DFT code, with the learned potential PET-MAD choosing the steps, 3 runs (2 to 6 atoms): 14 to 114 s each on 8 vCPUs (AMD EPYC).", "r²SCAN+rVV10 single point of a molecule in our DFT code, with a search for lower electronic states, 3 runs (2 to 6 atoms): 14 to 55 s each on 8 vCPUs (AMD EPYC).", "search for the step's paths with the learned potential PET-MAD and D3(BJ) (167 atoms): 12,885 s on 16 vCPUs (AMD EPYC).", "searches for saddles and their ends with a learned potential, and not DFT, 3 runs (167 atoms): 20 to 435 s each on one shared H100.", "turning groups about their bonds, with no energies: 4 s on 4 vCPUs (AMD EPYC).", "r²SCAN+rVV10 search for saddles and their ends in our DFT code, with the learned potential PET-MAD choosing the steps (167 atoms): 3,044 s on 16 vCPUs (AMD EPYC).", "rev-vdW-DF2 single point in our DFT code, with a search for lower electronic states, 3 runs (163 to 167 atoms): 81 to 95 s each on 16 vCPUs (AMD EPYC).", "RPBE single point in our DFT code, with a search for lower electronic states, 3 runs (163 to 167 atoms): 53 to 64 s each on 16 vCPUs (AMD EPYC).", "HSE06-D3(BJ) single point in our DFT code, with a search for lower electronic states, 3 runs (163 to 167 atoms): 14 to 20 s each on one H200.", "ωB97M-V single point in our DFT code, with a search for lower electronic states, 3 runs (163 to 167 atoms): 32 to 50 s each on one H200.", "rev-vdW-DF2 single point of a molecule in our DFT code, with a search for lower electronic states, 2 runs (2 to 4 atoms): 11 to 19 s each on 8 vCPUs (AMD EPYC).", "RPBE single point of a molecule in our DFT code, with a search for lower electronic states, 2 runs (2 to 4 atoms): 7 to 12 s each on 8 vCPUs (AMD EPYC).", "HSE06-D3(BJ) single point of a molecule in our DFT code, with a search for lower electronic states, 2 runs (2 to 4 atoms): 15 to 21 s each on 8 vCPUs (AMD EPYC).", "ωB97M-V single point of a molecule in our DFT code, with a search for lower electronic states, 2 runs (2 to 4 atoms): 38 to 47 s each on 8 vCPUs (AMD EPYC).", "rev-vdW-DF2 single points on 5 structures in our DFT code, with a search for lower electronic states (167 atoms): 783 s on 16 vCPUs (Intel Xeon).", "RPBE single points on 5 structures in our DFT code, with a search for lower electronic states (167 atoms): 246 s on 16 vCPUs (AMD EPYC).", "HSE06-D3(BJ) single points on 5 structures in our DFT code, with a search for lower electronic states (167 atoms): 58 s on one H200.", "ωB97M-V single points on 5 structures in our DFT code, with a search for lower electronic states (167 atoms): 217 s on one H200.", "r²SCAN+rVV10 force constants by finite differences in our DFT code, 7 runs (163 to 167 atoms): 938 to 2,436 s each on 16 vCPUs (AMD EPYC, Intel Xeon).", "r²SCAN+rVV10 force constants by finite differences in our DFT code, 2 runs (2 to 4 atoms): 40 to 47 s each on 8 vCPUs (AMD EPYC)."]}